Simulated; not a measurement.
{"material": "amorphous Ti₈₃Pb₁₇ oxide", "nominal_atomic_percent": {"O": 64.66, "Pb": 6.01, "Ti": 29.33}, "how_its_cells_were_made": "The learned potential PET-MAD-S 1.6 cooled 6 melts of about 99 atoms (starting temperature 2900 to 3500 K) at 65 to 77 K/ps, with its pressure corrected to DFT's, to 45% of their starting temperature, and then to 300 K in a few ps. VASP, in r²SCAN+rVV10 without spin, then relaxed each glass's atoms and volume at 0 K. Springs kept the hot anions from pairing. So fast a quench leaves more disorder than a real glass has, and the composition may really crystallise or unmix.", "cell": "Number 2 of 6. One cell's values scatter about the glass's.", "atoms_in_the_cell": {"O": 64, "Pb": 6, "Ti": 29}, "structure": {"method": "A learned potential's quench, last relaxed in r²SCAN+rVV10 by our DFT code.", "cubic_cell_side_angstrom": 10.71, "positions_angstrom": {"O": [[8.2, 7.71, 0.26], [3.51, 4.94, 4.88], [6.35, 3.48, 10.44], [0.55, 0.84, 0.76], [1.24, 8.58, 0.16], [6.22, 9.47, 9.67], [10.5, 7.71, 9.07], [1.13, 0.23, 3.27], [2.73, 8.65, 7.62], [8.39, 8.38, 5.2], [2.01, 4.16, 7.09], [4.14, 4.14, 8.97], [7.53, 10.62, 1.28], [9.65, 5.59, 3.16], [9.34, 9.51, 7.24], [2.8, 7.54, 5.06], [5.78, 0.53, 6.38], [7.46, 7.44, 2.76], [5.63, 6.14, 0.64], [8.06, 4.86, 1.14], [9.42, 10.04, 10.0], [6.43, 2.73, 2.28], [4.26, 3.84, 1.24], [2.72, 2.38, 10.37], [6.16, 4.13, 6.42], [1.01, 9.64, 5.74], [0.78, 5.72, 4.76], [0.47, 2.33, 8.89], [0.48, 3.41, 1.45], [7.61, 0.59, 8.36], [5.29, 8.95, 1.38], [5.71, 8.78, 4.55], [2.95, 9.33, 2.56], [0.28, 2.97, 4.29], [1.86, 1.53, 6.56], [1.42, 6.43, 7.75], [0.91, 8.15, 3.21], [7.14, 0.52, 4.12], [3.78, 0.25, 8.07], [1.08, 10.49, 8.61], [4.53, 0.55, 3.21], [8.13, 3.36, 8.28], [9.9, 4.17, 6.53], [2.72, 10.52, 0.37], [2.56, 2.53, 2.54], [8.33, 3.21, 4.41], [5.62, 6.57, 5.44], [4.76, 1.32, 0.88], [5.89, 5.17, 3.15], [3.54, 10.01, 5.43], [8.8, 1.93, 10.49], [9.42, 1.51, 2.5], [9.9, 1.36, 6.8], [7.82, 6.08, 7.92], [3.85, 6.29, 7.14], [5.41, 8.76, 7.38], [10.37, 6.76, 1.19], [2.13, 5.58, 2.13], [10.07, 9.53, 1.64], [3.07, 6.86, 9.66], [5.5, 1.67, 9.0], [1.67, 4.71, 10.19], [8.19, 5.67, 5.26], [4.87, 2.86, 4.37]], "Pb": [[9.57, 10.41, 4.98], [4.11, 2.57, 6.85], [4.3, 6.96, 2.37], [9.98, 4.06, 10.19], [5.71, 6.74, 8.96], [9.77, 7.24, 6.88]], "Ti": [[2.15, 9.2, 4.42], [7.36, 2.21, 9.34], [4.59, 2.75, 10.23], [5.32, 4.72, 4.84], [7.75, 1.98, 3.25], [6.92, 9.08, 0.53], [6.21, 4.58, 1.3], [0.72, 2.02, 2.83], [2.66, 5.25, 8.74], [9.45, 0.16, 8.23], [0.49, 2.64, 7.08], [4.18, 10.39, 1.52], [5.49, 10.54, 4.72], [4.49, 2.38, 2.67], [2.2, 3.98, 1.13], [1.77, 7.92, 8.96], [2.25, 5.69, 5.95], [9.25, 0.43, 0.9], [7.86, 4.65, 6.89], [9.75, 4.4, 4.67], [1.27, 9.79, 1.63], [0.67, 6.4, 2.9], [2.29, 10.44, 7.08], [4.34, 7.82, 6.21], [5.65, 10.52, 8.09], [7.19, 7.33, 4.57], [10.06, 8.33, 10.68], [1.61, 1.0, 9.98], [8.62, 6.44, 1.76]]}}, "density": {"method": "The volume that VASP's r²SCAN+rVV10 gave after the learned potential's quench.", "known_error": "It was 4% from the measured density (root mean square) in 45 oxide glasses and dense films.", "g_per_cm3": 4.94}, "thermal_conductivity": {"method": "Calculated by the harmonic theory of Allen and Feldman, in r²SCAN+rVV10 without spin, by our plane-wave PAW DFT code. That relaxed the cell's atoms again at its volume, to 0.003 eV/Å, and found its force constants by perturbation theory, at 500 eV and Γ. They were interpolated to 4×4×4 wavevectors, with the long-ranged forces of the Born charges. A mode's diffusivity sums its couplings to the others by the heat flux, and we gave that sum's delta function a Gaussian's standard deviation of 1.1 meV, which is four spacings of the lower half of the modes. The modes have Bose–Einstein statistics, and the structure is frozen at every temperature. Anharmonicity, the long free paths of sound waves, any electrons' heat and a film's interfaces are left out.", "known_error": "It usually reads low, and it failed its check on films. For about 55 bulk oxide glasses at room temperature, it gave a median 0.8 of the measured value, and 0.65 to 1.1 for eight in ten. About a quarter of those were measured as diffusivities, which we multiplied by our own heat capacities. For 19 oxide and nitride films the median was 0.8 too, but that range was 0.5 to 1.6, and it predicted the changes between one laboratory's films no better than assuming none. In–Zn and In–Ga–Zn oxides read 0.45 to 0.75, and no oxide of Hf or Zr could be checked. Other temperatures are nearly unchecked, and the cold values can be much lower still, as Si₃N₄'s was at 100 K.", "cautions": ["Some of these results are doubtful; see the notes after them."], "at_300_k_w_per_m_k": 0.988, "along_x_y_and_z_at_300_k_w_per_m_k": [0.992, 0.997, 0.975], "by_temperature_w_per_m_k": {"100 K": 0.456, "150 K": 0.661, "200 K": 0.808, "250 K": 0.913, "300 K": 0.988, "400 K": 1.08, "500 K": 1.13, "600 K": 1.17}, "notes_on_the_results": {"cautions": ["In this cell, some interpolated modes away from Γ are imaginary, and are left out."]}}, "dielectric_response": {"method": "Perturbation theory in r²SCAN+rVV10 by our DFT code, on a shifted 2×2×2 mesh, with the ions' part from the harmonic modes at Γ. One soft mode can dominate that part in a cell.", "known_error": "These weren't themselves checked against measurements. In 356 oxide cells both constants were a median 2% above those of a method in VASP, whose static constant erred by about 25% against measured oxides. That one was 1.6 to 1.8 times too high for five of nine films with much La or Zr, and only 0.4 to 0.6 of the four highest measured constants, those of Nb₂O₅, SrTa₂O₆, LaLuO₃ and a bismuth borate.", "electronic_dielectric_constant": 5.47, "static_dielectric_constant": 32.8, "mean_born_charges_e": {"O": -2.71, "Pb": 3.54, "Ti": 5.24}}, "run_times": ["r²SCAN+rVV10 relaxation, perturbation theory with a field and Allen–Feldman sums in our DFT code (99 atoms): 783 s on 16 vCPUs (AMD EPYC)."]}